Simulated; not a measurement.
{"formula": "RbCH4", "space_group": "Pnma", "property": "electric field gradients and quadrupole couplings", "method": {"name": "r²SCAN+rVV10", "program": "dft", "known_error": "In our tests on 74 crystals, 83 quadrupole couplings of various elements lay typically 10% from the measured ones, and within 25% four times in five, though small ones can be far off."}, "notes": ["Our tests had no ²H. Where water or a CH₃, NH₃ or NH₄ group turns, a measured coupling is an average, and can be far smaller."], "caution": "Some of these results are doubtful; see the notes after them.", "structure": {"cell": {"a": 24.783, "b": 4.806, "c": 4.753}, "sites": [["Rb", "4c", 0.1725, 0.25, -0.3019], ["C", "4c", 0.0301, 0.25, 0.7162], ["H", "4c", 0.0439, 0.25, 0.4984], ["H", "4c", 0.4861, 0.25, 0.7815], ["H", "8d", 0.0448, 0.0643, 0.8235]], "relaxed_in": "r²SCAN+rVV10", "starting_structure": "a calculated one from the Alexandria database"}, "values": {"sites": null}, "ground_state": {"method": "r²SCAN+rVV10", "program": "dft", "energy_above_hull_meV_per_atom": 64, "magnetic_order": "none"}, "notes_on_the_results": {"notes": ["The gradients are for atoms at rest. Vzz is the tensor's principal value of largest size, in 10²¹ V/m², and η its asymmetry. C_Q is the size of eQVzz/h, for ⁸⁷Rb, which has spin 3/2 and Q = +133.5 mb (Stone, IAEA, INDC(NDS)-0833, 2021). A site's number counts its element's sites in the structure's order. None is given as a value, since a gradient at Rb didn't settle.", "The gradient at Rb didn't settle, since its Vzz of about +0.35 changes by 0.11 on a coarser mesh of k-points.", "Vzz at other sites: C −0.08, H1 +2.85, H2 +2.85, H3 +2.85.", "At another element's site that isn't called unsure, a coarser mesh of k-points may change the gradient by up to a quarter, or by 0.04 × 10²¹ V/m² where it is small.", "The remaining notes are on the crystal's structure and ground state.", "The crystal's relaxation moved far from the starting structure."]}, "run_times": {"this_property": ["r²SCAN+rVV10 single point with electric field gradients, 2 runs (24 atoms): 16 s (180 k-points) and 20 s (352 k-points) on 16 vCPUs (Intel Xeon)."]}}